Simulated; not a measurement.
{"formula": "KNaGeO3", "space_group": "Pna2_1", "property": "Seebeck coefficient against doping and temperature", "of": {"carriers": "electrons"}, "method": {"name": "Boltzmann equation at a constant relaxation time, on HSE06's bands with spin–orbit coupling, as our own script fitted them to its levels and r²SCAN's", "program": "The DFT code and BoltzTraP2 26.3.1", "known_error": "In our only tests with gaps over 1 eV in r²SCAN, on three oxides and TiCoSb, whose gaps reach 2.2 eV, it fell short of all 14 measured coefficients, typically by a third. Our checks add no k-points between the lines that a note describes, so a value can occasionally be off by several times what they show, above all where many bands cross near an edge, as in a supercell."}, "notes": ["Each mass is that of one parabolic band with as many electrons and the same conductivity or Seebeck coefficient.", "The values without an axis are for grains of all orientations side by side.", "While one sign of carrier conducts, the coefficient depends on how the relaxation time changes with energy, and not on its length. The second set of values has scattering in proportion to the density of states, which in doped crystals missed measurements by more, nearly always falling short, and sometimes had the wrong sign.", "The highest power factor is sought among the dopings of 10¹⁷ to 10²¹ per cm³ that give the coefficient the carriers' own sign, and leave the Fermi level within 0.5 eV of the gap.", "Doping only moves the Fermi level in the static crystal's bands, which is crude at 10²¹ per cm³. Phonon drag and polarons are left out, and whether the crystal can be so doped or so heated isn't calculated.", "The remaining notes are on the crystal's structure and ground state.", "The gap in r²SCAN is typically 20 to 30% too narrow, by our tests."], "structure": {"cell": {"a": 6.89, "b": 10.643, "c": 4.765}, "sites": [["K", "4a", 0.1153, 0.2351, 0], ["Na", "4a", 0.1221, 0.9175, 0.0165], ["Ge", "4a", 0.1296, 0.5501, 0.9772], ["O", "4a", 0.0839, 0.531, 0.6031], ["O", "4a", 0.1341, 0.7078, 0.0444], ["O", "4a", 0.1633, 0.9614, 0.5352]], "relaxed_in": "r²SCAN", "starting_structure": "a calculated one from the Materials Project"}, "values": {"net_doping_per_cm3": [1e+18, 1e+19, 1e+20, 1e+21], "seebeck_coefficient_microvolt_per_K": {"300 K": [-385, -196, -60, null], "600 K": [-475, -280, -112, null], "900 K": [-529, -333, -152, null]}, "seebeck_coefficient_with_scattering_by_density_of_states_microvolt_per_K": {"300 K": [-341, -156, -38, null], "600 K": [-428, -235, -77, null], "900 K": [-480, -284, -110, null]}, "seebeck_coefficient_by_axis_microvolt_per_K": {"a": {"300 K": [-385, -196, -60, null], "600 K": [-476, -281, -112, null], "900 K": [-529, -333, -152, null]}, "b": {"300 K": [null, null, -60, null], "600 K": [-475, -280, -111, null], "900 K": [-529, -332, -152, null]}, "c": {"300 K": [-385, -196, -60, null], "600 K": [-475, -281, -112, null], "900 K": [-529, -333, -152, null]}}, "conductivity_over_relaxation_time_1e18_per_ohm_m_s": {"300 K": [0.064, 0.64, 6.1, null], "600 K": [0.063, 0.62, 6.0, null], "900 K": [0.061, 0.61, 5.9, null]}, "conductivity_over_relaxation_time_by_axis_1e18_per_ohm_m_s": {"a": {"300 K": [0.065, 0.64, 6.1, null], "600 K": [0.063, 0.63, 6.0, null], "900 K": [0.061, 0.61, 5.9, null]}, "b": {"300 K": [null, null, 5.9, null], "600 K": [0.06, 0.6, 5.8, null], "900 K": [0.059, 0.58, 5.7, null]}, "c": {"300 K": [0.066, 0.66, 6.3, null], "600 K": [0.064, 0.64, 6.2, null], "900 K": [0.063, 0.63, 6.1, null]}}, "fermi_level_above_the_conduction_band_bottom_eV": {"300 K": [-0.05, 0.02, 0.17, null], "600 K": [-0.16, -0.03, 0.16, null], "900 K": [-0.28, -0.1, 0.14, null]}, "conductivity_mass_in_electron_masses": {"300 K": [0.44, 0.44, 0.46, null], "600 K": [0.45, 0.45, 0.47, null], "900 K": [0.46, 0.46, 0.48, null]}, "seebeck_mass_in_electron_masses": {"300 K": [0.43, 0.43, 0.44, null], "600 K": [0.43, 0.44, 0.44, null], "900 K": [0.44, 0.44, 0.45, null]}, "highest_power_factor_over_relaxation_time_1e10_W_per_m_K2_s": {"300 K": 2.7, "600 K": 7.6, "900 K": 14}, "doping_at_that_power_factor_per_cm3": {"300 K": 3e+19, "600 K": 7e+19, "900 K": 1e+20}, "seebeck_coefficient_at_that_power_factor_microvolt_per_K": {"300 K": -128, "600 K": -130, "900 K": -134}, "gap_of_these_bands_eV": 5.01}, "ground_state": {"method": "r²SCAN", "program": "dft", "energy_above_hull_meV_per_atom": 0, "magnetic_order": "none"}, "notes_on_the_results": {"notes": ["The bands are r²SCAN's, corrected by a fit to HSE06's own levels at 38 k-points. Near the edges the fit misses a point that is left out of it by about 2 meV, on average.", "The bands have a gap of 5.01 eV, against a gap of 3.93 eV in r²SCAN with spin–orbit coupling.", "Within 0.3 eV of their bottom, the conduction bands have minima at Γ (one valley).", "The sums count the calculated bands' states within 1.2 eV of the band edges, with BoltzTraP2's limit on the Fermi function's argument (fd._FD_XMAX) set to 60. For the second set, our script finds the mean squared velocity at each energy in bins of 0.005 meV, on up to eight randomly shifted k-meshes.", "BoltzTraP2 interpolated the bands from 254 k-points that symmetry leaves distinct, and misses further points near the edges by about 1 meV. The crystal's lattice planes lie up to 10.6 Å apart, so each k-point near a band edge was put on a line of 12 across the zone, at right angles to those planes. As a check, the sums were repeated with lines of half as many, and with a Fourier series that is smoother from one line to the next, each time with other random shifts. That changes the given tables of Seebeck coefficients and conductivities by 5% or less, with a coefficient's size taken as at least 86 μV/K and at most 500. Any that it changes by over 5%, or doesn't give, is null, as is an axis's coefficient wherever its conductivity is. So is any mass or power factor that rests on one, or itself changes by over 10%, or whose best doping isn't settled.", "A Seebeck coefficient is also null where the Fermi level would lie over 0.5 eV beyond the gap, which wasn't calculated."]}, "run_times": {"this_property": ["r²SCAN+SOC single point with band energies, 5 runs (24 atoms, 36 k-points): from 28 s (bands at 30 k-points) to 1.9 min (bands at 69 k-points) on 16 vCPUs, summing to 5.3 min.", "Gaussian-process model of a hybrid's correction to the bands, 3 runs: 1 to 2 s each on 4 vCPUs (AMD EPYC), summing to 5 s.", "HSE06+SOC single point with band energies, 5 runs (24 atoms, 18 k-points, bands at 6 k-points, light settings): 84 s to 3.9 min each on 32 vCPUs, summing to 14 min.", "r²SCAN+SOC single point with band energies, 3 runs (24 atoms, 36 k-points): from 88 s (bands at 54 k-points) to 1.8 min (bands at 55 k-points) on 16 vCPUs (Intel Xeon), summing to 4.8 min.", "BoltzTraP2, band interpolation and Boltzmann transport, 3 runs (24 atoms, 38 bands): from 41 s (170 irreducible k-points) to 51 s (254 irreducible k-points) on 4 vCPUs, summing to 2.3 min.", "BoltzTraP2, band interpolation and search for valleys (24 atoms, 38 bands, 96 irreducible k-points): 4 s on 4 vCPUs (AMD EPYC).", "Together these used 10 vCPU-hours."]}}